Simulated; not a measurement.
{"formula": "Ti2Al6Si", "space_group": "C2/m", "property": "relaxed structure and formation energy", "method": {"name": "r²SCAN", "program": "dft", "known_error": "On alloys and other crystals with few anions or none in our tests, it missed measured formation enthalpies by 0.05 eV per atom and volumes by 1.5% on average. Its competing phases and elements may have used any of our builds. Put on one zero, their energies agreed within 0.13 meV per atom in nine of ten, but about one magnetic run in fifty ended in another state."}, "notes": ["A learned potential took the relaxation's first steps, and DFT finished it. No distortion of lower symmetry was looked for, except any that an order of spins or orbitals brings, so the crystal may be unstable against one.", "The hull is built from a list of measured and predicted phases of these elements, in the same method. Most of those were relaxed by a learned potential and then loosely by DFT, which in a few left the potential's cell as it was.", "In our tests the cohesive energies of 22 transition metals missed by 0.4 eV per atom on average, and a compound carries its elements' errors in proportion.", "The states at the Fermi level are averaged over about 0.1 eV.", "A label such as Al1 counts that element's sites, in the structure's order.", "The formation energy is relative to ω-Ti (lower in r²SCAN than its usual form), fcc Al and diamond Si.", "Our list of phases has no other structure of this formula, so none was compared."], "values": {"formation_energy_eV_per_atom": -0.3, "energy_above_hull_meV_per_atom": 92, "cohesive_energy_eV_per_atom": 4.25, "band_gap_eV": 0.0, "states_at_fermi_level_per_eV_per_atom": 0.48, "unenhanced_sommerfeld_coefficient_mJ_per_K2_per_mol_of_atoms": 1.13, "density_g_per_cm3": 3.39, "volume_Å3_per_atom": 15.54, "magnetic_order": "none", "dimensions_of_bonding": 3, "is_polar": false, "nearest_neighbours_Å": {"Ti–Si": 2.55, "Al–Al": 2.61}, "neighbours": {"Ti": "2 Si at 2.55 Å, 9 Al at 2.77 to 2.92 Å and 1 Ti at 3.29 Å", "Al1": "7 Al at 2.64 to 2.89 Å, 4 Ti (2 at 2.82 and 2 at 2.84 Å) and 1 Si at 2.92 Å [cuboctahedron]", "Al2": "8 Al at 2.61 to 2.94 Å, 3 Ti (2 at 2.81 and 1 at 2.92 Å) and 1 Si at 2.88 Å [cuboctahedron]", "Al3": "8 Al at 2.75 to 2.94 Å, 2 Ti at 2.77 Å and 2 Si at 2.88 Å [cuboctahedron]", "Si": "4 Ti at 2.55 Å and 8 Al (6 at 2.88 and 2 at 2.92 Å) [cuboctahedron]"}, "shortest_distances_of_other_pairs_Å": {"Si–Si": 3.77}, "lowest_mixture_of_other_formulas": [{"formula": "Ti2Al5Si", "space_group": "P-4m2", "share_of_atoms": 0.889, "formation_energy_eV_per_atom": -0.441, "structure_is_from": "our own calculations"}, {"formula": "Al", "share_of_atoms": 0.111}], "energy_above_that_mixture_meV_per_atom": 92}, "structure": {"cell": {"a": 12.708, "b": 3.774, "c": 6.26, "beta": 111.33}, "sites": [["Ti", "4i", 0.4478, 0, 0.7052], ["Al", "4i", 0.1039, 0, 0.6532], ["Al", "4i", 0.2234, 0, 0.3458], ["Al", "4i", 0.3286, 0, 0.9983], ["Si", "2a", 0, 0, 0]], "relaxed_in": "r²SCAN", "before_relaxation": {"source": "a calculated one from the Alexandria database", "space_group": "C2/m", "cell": {"a": 12.815, "b": 3.79, "c": 6.304, "beta": 111.45}, "sites": [["Ti", "4i", 0.4476, 0, 0.7061], ["Al", "4i", 0.1032, 0, 0.6529], ["Al", "4i", 0.2233, 0, 0.346], ["Al", "4i", 0.3284, 0, 0.9975], ["Si", "2a", 0, 0, 0]]}}, "notes_on_the_results": {"notes": ["No lower state came from starting with parallel or opposed spins."]}, "run_times": {"relaxation_and_ground_state": ["The learned potential PET-MAD, first guess at the structure, which DFT may not use (9 atoms): 12 s on 4 vCPUs (AMD EPYC).", "r²SCAN single point, 4 runs (9 atoms): from 6 s (240 k-points, light settings) to 14 s (64 k-points, spin-polarised) on 4 vCPUs (Intel Xeon), summing to 37 s.", "r²SCAN single point, 8 runs: from 7 s (18 atoms, 120 k-points, spin-polarised, light settings) to 16 s (18 atoms, 144 k-points, spin-polarised, light settings) on 16 vCPUs (Intel Xeon), summing to 86 s.", "r²SCAN relaxation, 2 runs (9 atoms): 11 s (288 k-points, 7 steps) and 30 s (648 k-points, 5 steps) on 16 vCPUs (Intel Xeon).", "r²SCAN single point with band energies (9 atoms, 360 k-points, bands at 414 k-points): 11 s on 16 vCPUs (Intel Xeon).", "Together these used 40 vCPU-minutes."]}}